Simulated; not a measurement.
{"material": "amorphous Ga₀.₉B₀.₁O₁.₅ on GaN", "family": "amorphous insulators on GaN and silicon carbide", "design": {"channel": "GaN", "host": "Ga", "guest": "B", "share": 0.1, "nitrogen": 0}, "what": "one cell of amorphous Ga₀.₉B₀.₁O₁.₅", "formula": "Ga45B5O75", "method": "Quenched from the melt with the learned potential PET-MAD, which also gave the vibrations, and relaxed with its cell in r²SCAN (our DFT code). The gap with vibrations is from one snapshot, so its difference from the gap at rest is noisy. A gap is at Γ. It passes over one filled level for every 20 anions, and up to as many empty ones that are spread over fewer than ten atoms. The optical permittivity is from r²SCAN in VASP.", "check_against_measurements": {"summary": "Barriers for holes were compared with 18 photoemission values from three groups, mostly of simple oxides on GaN. A change of insulator within one group's values was 0.63 eV off, against 1.03 eV for predicting no change, but among the metal oxides alone it was hardly better than predicting no change. Barriers for electrons failed the same check (1.6 eV off, no better than no change), and oxynitrides, the interface's own dipole and the other properties are unchecked.", "properties": {"barrier for holes": {"bar": "missed, with an error in a change of 0.63 eV, where 0.5 was allowed and predicting no change gives 1.03", "least_change_taken_as_resolved": "0.65 eV"}}, "failed": {"barrier for electrons": "an error in a change of 1.63 eV, against a bar of 0.50 and 1.60 for predicting no change"}}, "known_limit": "Against 12 measured cases on GaN and SiC, ten of this method's conduction edges were within about 0.8 eV, as often high as low. MgO's was about 3 eV too low, and that of an oxide of Al and Ti 1.5 eV too high. So a change in the barrier for electrons between insulators was no better than predicting none.", "caveats": ["By our own rule, a cell is partly crystallised if its cations' strongest Bragg peak is over half a perfect crystal's. Glassy ones have 0.15 to 0.4 of it, and some lie between.", "The hybrid's gaps of these glasses can miss those of real films by about 2 eV either way. Silica's is 9.9 eV against a measured 8.9 (Afanas'ev and Stesmans, 2000), and MgO's barriers on GaN are 2.3 eV for holes and 0.1 for electrons, against a measured 1.2 and 2.8 (Supardan and colleagues, 2019)."], "quench_ps": 14.7, "partly_crystallised": false, "density_g_cm3": 4.632, "optical_permittivity_zz": 3.238, "gap_ev": {"r2scan": 2.796, "hse06": 3.949, "dielectric_dependent_pbe0": 5.28, "dielectric_dependent_pbe0_with_vibrations": 5.138}, "cations": {"B": {"anions_around": 3.0, "median_bond_angstrom": 1.377}, "Ga": {"anions_around": 4.578, "median_bond_angstrom": 1.888}}, "largest_force_left_ev_angstrom": 0.027, "structure_from_learned_potential": {"lattice_angstrom": [[11.639, 0.0, 0.0], [0.0, 11.639, 0.0], [0.0, 0.0, 11.639]], "sites_fractional": [["O", 0.2986, 0.5057, 0.4652], ["O", 0.1357, 0.2587, 0.167], ["Ga", 0.1074, 0.3767, 0.938], ["O", 0.7996, 0.1154, 0.0029], ["Ga", 0.7912, 0.3905, 0.1528], ["O", 0.3568, 0.4029, 0.2321], ["O", 0.7564, 0.3618, 0.9976], ["Ga", 0.5213, 0.3732, 0.2356], ["Ga", 0.4844, 0.1053, 0.3526], ["O", 0.8444, 0.2847, 0.2575], ["O", 0.7726, 0.0728, 0.28], ["O", 0.4385, 0.7413, 0.5485], ["Ga", 0.6593, 0.1134, 0.8145], ["B", 0.0296, 0.9325, 0.9428], ["O", 0.9708, 0.0429, 0.5377], ["Ga", 0.5164, 0.1358, 0.0675], ["O", 0.1313, 0.9477, 0.3411], ["Ga", 0.5036, 0.6799, 0.0635], ["O", 0.3744, 0.7122, 0.3198], ["Ga", 0.7672, 0.3265, 0.6453], ["O", 0.0139, 0.1851, 0.3974], ["O", 0.0421, 0.8445, 0.6062], ["O", 0.7432, 0.2532, 0.7965], ["Ga", 0.7909, 0.5923, 0.5188], ["O", 0.6742, 0.6843, 0.564], ["O", 0.9887, 0.8867, 0.0464], ["B", 0.599, 0.5854, 0.8611], ["O", 0.4143, 0.1849, 0.4879], ["O", 0.1421, 0.7742, 0.1848], ["O", 0.4733, 0.3541, 0.871], ["O", 0.0641, 0.5176, 0.5625], ["Ga", 0.8426, 0.2459, 0.9244], ["Ga", 0.1336, 0.6181, 0.8069], ["O", 0.4098, 0.9535, 0.3912], ["O", 0.1573, 0.4704, 0.0539], ["O", 0.5711, 0.5629, 0.9745], ["B", 0.777, 0.9439, 0.7471], ["Ga", 0.9848, 0.0262, 0.3714], ["O", 0.5838, 0.6983, 0.193], ["O", 0.9995, 0.26, 0.9171], ["Ga", 0.1444, 0.6309, 0.094], ["O", 0.1818, 0.6902, 0.9406], ["Ga", 0.7166, 0.0751, 0.573], ["Ga", 0.2524, 0.1494, 0.1618], ["O", 0.5346, 0.1293, 0.9093], ["O", 0.0124, 0.8811, 0.8423], ["Ga", 0.0138, 0.2017, 0.5651], ["O", 0.2092, 0.665, 0.6799], ["Ga", 0.3756, 0.215, 0.8662], ["O", 0.9868, 0.6482, 0.0624], ["Ga", 0.505, 0.422, 0.7296], ["O", 0.2168, 0.5784, 0.2363], ["Ga", 0.5488, 0.6646, 0.6413], ["Ga", 0.5969, 0.3868, 0.9736], ["O", 0.2289, 0.0435, 0.5447], ["O", 0.1614, 0.2882, 0.5484], ["O", 0.5898, 0.0977, 0.6698], ["O", 0.5378, 0.293, 0.0906], ["O", 0.6339, 0.4951, 0.8001], ["O", 0.5847, 0.6944, 0.812], ["O", 0.1901, 0.7114, 0.468], ["Ga", 0.4716, 0.8095, 0.4044], ["Ga", 0.9748, 0.4607, 0.6808], ["O", 0.5434, 0.0286, 0.1799], ["O", 0.3561, 0.1469, 0.0391], ["O", 0.766, 0.5382, 0.3765], ["Ga", 0.6579, 0.5836, 0.2773], ["Ga", 0.9123, 0.7653, 0.8098], ["O", 0.0972, 0.0295, 0.949], ["O", 0.3149, 0.8497, 0.9335], ["O", 0.9139, 0.6945, 0.52], ["Ga", 0.1579, 0.4285, 0.4721], ["Ga", 0.7236, 0.2048, 0.3573], ["O", 0.3519, 0.6722, 0.0365], ["Ga", 0.0938, 0.928, 0.1766], ["Ga", 0.6095, 0.8755, 0.1701], ["Ga", 0.212, 0.7245, 0.316], ["O", 0.5588, 0.8266, 0.019], ["O", 0.3226, 0.1341, 0.3007], ["O", 0.8033, 0.0525, 0.716], ["O", 0.8909, 0.8947, 0.3749], ["Ga", 0.6576, 0.8102, 0.9002], ["O", 0.0975, 0.4055, 0.3268], ["O", 0.8041, 0.7499, 0.9279], ["Ga", 0.2738, 0.9964, 0.9684], ["Ga", 0.0975, 0.9867, 0.622], ["O", 0.9879, 0.6483, 0.7447], ["Ga", 0.889, 0.8522, 0.5377], ["Ga", 0.0079, 0.281, 0.2765], ["O", 0.6869, 0.9433, 0.8267], ["O", 0.9369, 0.3053, 0.6553], ["O", 0.7704, 0.2193, 0.5162], ["Ga", 0.7313, 0.9461, 0.3743], ["O", 0.3796, 0.2498, 0.698], ["O", 0.438, 0.5525, 0.6684], ["O", 0.5742, 0.2477, 0.3155], ["O", 0.5977, 0.3443, 0.6247], ["O", 0.5206, 0.5088, 0.3352], ["O", 0.2868, 0.079, 0.8357], ["O", 0.7456, 0.9262, 0.5314], ["O", 0.2272, 0.9948, 0.1238], ["Ga", 0.0683, 0.6855, 0.574], ["B", 0.9089, 0.5824, 0.1249], ["B", 0.2899, 0.744, 0.9668], ["O", 0.7678, 0.8953, 0.1308], ["Ga", 0.1282, 0.1539, 0.8494], ["O", 0.6531, 0.4579, 0.1747], ["O", 0.6122, 0.8503, 0.3327], ["O", 0.2211, 0.2781, 0.8925], ["O", 0.9256, 0.4693, 0.1409], ["O", 0.8232, 0.844, 0.7083], ["O", 0.0811, 0.4674, 0.8098], ["O", 0.8164, 0.6475, 0.1589], ["Ga", 0.2813, 0.1917, 0.5822], ["Ga", 0.8388, 0.0446, 0.1367], ["O", 0.985, 0.046, 0.204], ["O", 0.819, 0.4821, 0.6366], ["Ga", 0.5106, 0.2143, 0.6048], ["Ga", 0.3688, 0.5436, 0.3216], ["Ga", 0.3148, 0.6338, 0.5658], ["Ga", 0.8646, 0.7779, 0.0763], ["Ga", 0.2006, 0.4108, 0.198], ["Ga", 0.2645, 0.0124, 0.3916], ["O", 0.6237, 0.0748, 0.4321], ["O", 0.0906, 0.124, 0.7014]]}, "structure_after_r2scan": {"lattice_angstrom": [[11.339, -0.078, -0.013], [-0.078, 11.796, 0.091], [-0.013, 0.091, 11.77]], "sites_fractional": [["O", 0.3024, 0.5073, 0.4639], ["O", 0.1346, 0.2598, 0.1672], ["Ga", 0.1116, 0.3784, 0.9365], ["O", 0.7957, 0.1181, 0.0085], ["Ga", 0.7917, 0.3881, 0.1501], ["O", 0.3576, 0.4046, 0.2323], ["O", 0.7604, 0.3629, 0.9959], ["Ga", 0.5219, 0.3724, 0.2361], ["Ga", 0.4747, 0.1151, 0.3712], ["O", 0.8412, 0.2837, 0.2563], ["O", 0.7751, 0.0713, 0.2832], ["O", 0.4399, 0.7429, 0.5485], ["Ga", 0.6574, 0.113, 0.8131], ["B", 0.0298, 0.9396, 0.9421], ["O", 0.9685, 0.0451, 0.5388], ["Ga", 0.522, 0.1349, 0.0665], ["O", 0.1269, 0.9425, 0.3431], ["Ga", 0.5026, 0.6775, 0.0586], ["O", 0.3758, 0.7108, 0.3227], ["Ga", 0.7693, 0.3206, 0.644], ["O", 0.0098, 0.1797, 0.392], ["O", 0.0347, 0.8444, 0.609], ["O", 0.7458, 0.2493, 0.7963], ["Ga", 0.7927, 0.5831, 0.5127], ["O", 0.6776, 0.6779, 0.5554], ["O", 0.9966, 0.883, 0.0421], ["B", 0.6026, 0.591, 0.856], ["O", 0.4065, 0.1866, 0.4984], ["O", 0.1447, 0.7729, 0.1864], ["O", 0.4794, 0.3594, 0.8719], ["O", 0.069, 0.5155, 0.5631], ["Ga", 0.8414, 0.2451, 0.9264], ["Ga", 0.1332, 0.6182, 0.805], ["O", 0.4096, 0.9549, 0.3967], ["O", 0.1604, 0.4719, 0.0515], ["O", 0.5697, 0.5655, 0.9672], ["B", 0.7762, 0.9457, 0.7472], ["Ga", 0.9806, 0.0221, 0.3705], ["O", 0.5818, 0.696, 0.1884], ["O", 0.0013, 0.2615, 0.9141], ["Ga", 0.1521, 0.6315, 0.0927], ["O", 0.176, 0.694, 0.9355], ["Ga", 0.7138, 0.0722, 0.5724], ["Ga", 0.2513, 0.1492, 0.166], ["O", 0.5332, 0.1354, 0.9083], ["O", 0.0063, 0.8987, 0.8388], ["Ga", 0.0099, 0.2001, 0.5563], ["O", 0.2118, 0.6656, 0.6791], ["Ga", 0.3807, 0.2188, 0.8684], ["O", 0.9889, 0.6496, 0.0698], ["Ga", 0.5133, 0.4283, 0.7318], ["O", 0.2168, 0.5769, 0.2362], ["Ga", 0.5528, 0.6678, 0.6399], ["Ga", 0.5967, 0.3913, 0.9817], ["O", 0.2272, 0.0358, 0.5473], ["O", 0.1593, 0.2854, 0.5423], ["O", 0.5869, 0.1003, 0.67], ["O", 0.5404, 0.2901, 0.0936], ["O", 0.6432, 0.5068, 0.7941], ["O", 0.5859, 0.6994, 0.8071], ["O", 0.1881, 0.7095, 0.4682], ["Ga", 0.4701, 0.8116, 0.405], ["Ga", 0.9805, 0.4504, 0.6772], ["O", 0.5528, 0.0197, 0.1633], ["O", 0.3564, 0.1497, 0.0445], ["O", 0.7729, 0.5355, 0.3698], ["Ga", 0.6661, 0.5842, 0.2676], ["Ga", 0.9166, 0.7732, 0.8075], ["O", 0.095, 0.0378, 0.9525], ["O", 0.3076, 0.857, 0.9378], ["O", 0.9138, 0.691, 0.5185], ["Ga", 0.1603, 0.4267, 0.4711], ["Ga", 0.7238, 0.2016, 0.3568], ["O", 0.3445, 0.6783, 0.0379], ["Ga", 0.0948, 0.9233, 0.1782], ["Ga", 0.609, 0.8705, 0.164], ["Ga", 0.2099, 0.7193, 0.3173], ["O", 0.5579, 0.8219, 0.0137], ["O", 0.3175, 0.133, 0.3068], ["O", 0.8054, 0.0509, 0.711], ["O", 0.8845, 0.8924, 0.3806], ["Ga", 0.6593, 0.8115, 0.8971], ["O", 0.0979, 0.4021, 0.3278], ["O", 0.8075, 0.7516, 0.9273], ["Ga", 0.2768, 0.0032, 0.9759], ["Ga", 0.0911, 0.9859, 0.6262], ["O", 0.9873, 0.6551, 0.7456], ["Ga", 0.8772, 0.8429, 0.5387], ["Ga", 0.008, 0.2793, 0.2761], ["O", 0.6889, 0.9488, 0.8315], ["O", 0.9403, 0.2978, 0.6548], ["O", 0.7714, 0.2164, 0.5156], ["Ga", 0.7237, 0.9464, 0.3755], ["O", 0.3744, 0.2495, 0.7038], ["O", 0.4405, 0.553, 0.6668], ["O", 0.5709, 0.2475, 0.3186], ["O", 0.5994, 0.3453, 0.6287], ["O", 0.5279, 0.5071, 0.3319], ["O", 0.2904, 0.0827, 0.8424], ["O", 0.7339, 0.9229, 0.5327], ["O", 0.2289, 0.9962, 0.1287], ["Ga", 0.0678, 0.687, 0.5776], ["B", 0.9088, 0.5826, 0.13], ["B", 0.2838, 0.7508, 0.9657], ["O", 0.7723, 0.8909, 0.1297], ["Ga", 0.1309, 0.1569, 0.8494], ["O", 0.6515, 0.459, 0.1649], ["O", 0.6095, 0.8485, 0.3266], ["O", 0.2257, 0.282, 0.8914], ["O", 0.9269, 0.4713, 0.1469], ["O", 0.8134, 0.8431, 0.7105], ["O", 0.08, 0.4686, 0.8089], ["O", 0.8125, 0.6458, 0.1592], ["Ga", 0.2682, 0.1826, 0.5983], ["Ga", 0.8346, 0.0416, 0.1382], ["O", 0.9844, 0.0378, 0.2032], ["O", 0.8232, 0.4739, 0.6291], ["Ga", 0.5054, 0.2192, 0.6124], ["Ga", 0.3737, 0.5445, 0.3214], ["Ga", 0.3159, 0.6327, 0.5642], ["Ga", 0.8684, 0.7759, 0.0738], ["Ga", 0.199, 0.4123, 0.1969], ["Ga", 0.26, 0.0083, 0.3968], ["O", 0.6212, 0.0746, 0.432], ["O", 0.1076, 0.1276, 0.6978]]}, "run_times": ["r²SCAN and HSE06 on the channel's crystal in our DFT code (4 atoms): 11 s on 16 vCPUs (Intel Xeon).", "melt, quench and vibrations of the glass with PET-MAD, 6 runs (125 atoms): 2,130 to 3,550 s each on 4 vCPUs (AMD EPYC).", "r²SCAN relaxation of the glass in our DFT code, 6 runs (125 atoms): 171 to 814 s each on 16 vCPUs (AMD EPYC, Intel Xeon).", "levels of the glass in our DFT code, once with HSE06 and twice with dielectric-dependent PBE0, 6 runs (125 atoms): 427 to 790 s each on 16 vCPUs (AMD EPYC, Intel Xeon).", "melt and quench of the insulator on the channel with PET-MAD, 10 runs (307 atoms): 1,586 to 2,294 s each on 16 vCPUs (AMD EPYC).", "r²SCAN relaxation of the stack in our DFT code, 10 runs (397 atoms): 339 to 1,345 s each on 16 vCPUs (Intel Xeon)."]}